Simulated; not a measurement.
{"film": "NiSi2", "face": "NiSi₂(111)", "precursor": "NiCp(NO)", "co_reactants": ["SiH3CH3"], "abbreviations": {"CpH": "cyclopentadiene, C5H6", "Cp": "cyclopentadienyl, C5H5"}, "about": "A calculated cycle of thermal atomic layer deposition (ALD), in growth on one face of the film itself, so it says nothing of nucleation on another material. Its values are calculated, and use a measurement only where they say so. The precursor and the process may never have been tried, and volatility wasn't calculated. * marks an adsorbed species, (g) a gas and (s) a solid. Formulas show which atoms are joined, and no multiple bonds.", "caveat": "In rev-vdW-DF2's tests of this slab with Cl, CO and an adatom, a finer k-mesh than the energies' moved an energy of adsorption by up to 0.02 eV (2.5%), a wider cell (where the site was the same) by 0.009 eV (1.1%), and more held layers by 0.01 eV (1.2%), where the percentages are of those energies' mean size.", "series": ["Thermal ALD on NiSi₂(111) with SiH3CH3, in which the metal's precursor changes", "Thermal ALD on NiSi₂(111) from NiCp(NO), in which the co-reactant changes", "Thermal ALD from NiCp(NO) and SiH3CH3, in which the film or its face changes"], "conditions": "NiCp(NO) at 10 Pa for 2 s, then SiH3CH3 at 100 Pa for 10 s, each followed by 5 s in vacuum.", "method": {"slab": "The slab was cut from the crystal at rev-vdW-DF2's lattice (a = 5.437 Å), and is 10.9 Å thick, with its lowest 50% of atoms held and Si outermost. In rev-vdW-DF2 it had the lowest surface energy of 18 endings of 9 low-index faces that aren't polar, each in its smallest cell, at chemical potentials midway between those of the film's equilibria with its two neighbouring solids.", "dft": "Plane-wave PAW DFT in our DFT code. Each adsorbed fragment and each step was calculated alone on a slab about 11 to 14 Å wide. Learned potentials proposed poses and paths, and rev-vdW-DF2 gave the structures and the adsorbates' harmonic vibrations. r²SCAN+rVV10, optB88-vdW and RPBE are single points on those. optB88-vdW is close kin to rev-vdW-DF2, so their agreement shows little. RPBE has no dispersion, and can leave a molecule unbound on those structures, which acts as a false barrier to its landing, so its kinetics means little for bulky precursors.", "network": "The steps were listed by rule: the loss of each ligand, the scissions of small fragments, chosen transfers of H and of ligands, and the ways to volatile products. A step outside that list may be faster. A metal complex or silane that any of our cycles doses is taken only in the pose in which it lands, even where a step makes it on the face. Some have a form that is lower by 0.2 to about 2 eV, so such a step can be far too slow. A larger ligand breaks down only by the one or two routes that a rough search with the learned potential PET-MAD found easiest, and takes H in one order. That choice matters: for one Ru precursor, adding other cycles' carbon fragments cut the growth 7 to 600 times, and the precursor's own deposition thousands of times.", "rates": "Harmonic transition-state theory, on the adsorbates' own modes less a saddle's lowest, with those under 50 cm⁻¹ raised to that, and ideal gases with their full entropy. There's no tunnelling, and equivalent paths count once. Diffusion and a molecule's landing in its adsorbed state are assumed to have no barrier. An atom joins or leaves a solid, with no barrier, as a bare adatom. On a flat face a lone one usually lies well above the solid, so the last ligand may leave more easily at a real step or island. A metal atom can also do so with one of the face's O, as at a kink, and in a further run with one halogen. Either can give etching, which may or may not be real. Where DFT's layers of a compound film's own elements, or of Al or Zn, gather into islands, atoms also pass straight between those and the solids, which can speed etching as well as growth, though a step's values are a lone adatom's. Other atoms first have to leave theirs.", "simulation": "Our own mean-field rate equations, with 15 sites a nm² and nothing fitted to measurements, ran from the clean face for up to 100 cycles. Residues can go on building up for thousands, so even a growth that isn't marked as still changing may later fall, or stop. By-products never return, one with a metal, Si or B but no C or H leaves no faster than its vapour pressure in that functional allows (where it isn't also a reactant, and the calculated solids and 100 Pa of O2 can make it up; RPBE's is often many powers of ten above the others', and can give false etching), and the face keeps its structure. In a cycle, residues stay on top and block the face, and a solid that their chemical potentials favour is only noted. The precursor was also run by itself, on the steps that all its cycles on this face share, and once more with its metal's carbides, nitrides, oxides and phosphides free to grow and one atomic layer of the film within reach. Any carbon of its own can also become graphite, with no barrier, in a third such run, and in no other. In those three its own O, and its N except on a nitride, are crowded as its other fragments are. No other solid has a surface of its own, so the model can miss the growth of an oxide that ends a real window. The cycles ended sooner only where they repeated exactly, or were very slow to integrate. Any others are marked as still changing if their deposit varied by over 5% plus 0.005 atoms a nm² in the last 30, unless they swing. A swing's mean can depend on the time steps. The metal and each calculated compound of the film's two elements can grow, with no barrier to nucleation or to mixing, though a bare metal atom reaches a compound only through its pure solid, and one atomic layer of the earlier film can react in each cycle, or in the whole of a reactant's run by itself. Many windows rest on that depth. Si or B that nothing takes up stays adsorbed, so its dose limits itself by assumption. Bare foreign adatoms that are under 1e-20 a site name no solid, unless the face also holds islands of them, or bare carbon chains.", "crowding": "A fragment's binding weakens as in DFT's layers of it, or of one with the same two or more atoms other than H, and steeply beyond the densest, which a small cell can make too sharp for a large ligand. Any other, and NH3, is raised by the layer's spreading pressure times its van der Waals footprint, and if it's volatile by at most its binding. Any attraction in DFT's layers is left out, unless single atoms gather into islands. A gas with a calculated vapour pressure counts as volatile above 1e-4 Pa, a sharp switch that can itself start or stop the growth. Only this cycle's own layers lend their curves, so another cycle on this face may crowd the same fragment differently. A molecule that may lie on top of the layer takes almost no room, so one that evaporates slowly can pile up past a layer. A metal complex's saddle is raised as its reactants are, and any other by the mean of its two sides. There are no hydrogen bonds between unlike species, so NH3 and H2O are hindered too much. In 5678 of our rev-vdW-DF2 calculations of a fragment or a saddle in a layer of another, made after this rule was chosen, the mean rise was 0.52 eV, and 0.80 eV by this rule, whose mean error was 0.50 eV (77% of the rises' mean size). 40% of those layers were of O, CO, Cl or F, and 75% on pure metals. A full layer can jam, since a step's products need their whole size in it, which can give a false lack of growth. Growth can be very sensitive to those sizes: making one residue 7% smaller cut one cycle's a hundredfold, and giving fragments that differ only in H their own sizes, in place of one, moved some onsets by over 200 K, in several functionals alike. The model also assumes that H crowds only H, that bare metal atoms crowd only each other, that a co-reactant's own O, N, halogen, Si, B, Al or Zn species crowd only each other (but for O beside a halide or oxide precursor), and that all the rest crowd each other. In DFT's layers those groups do crowd each other. The assumption stands in for a real layer's defects and for reactions on top of it, so the groups' amounts can add up to more than a real face holds. One further run has a single group. Where a layer was calculated in two cells, and its lone fragment binds more strongly in the wider one than in the narrower, that gain is left out, as is any smaller repulsion."}, "checks_against_measurements": ["This model missed our pass mark against published processes (70% of each outcome right, and temperatures within 50 K, better than guessing their median and 75% in order). So did an earlier version, whose cases guided its changes. It ran at its own doses, on flat faces, and is fitted to no case, but wasn't built blind to any. Growth counted, self-limited or not, at any temperature that the paper tried, unless one foreign solid stayed favoured. The figures are rev-vdW-DF2's. Its new cases are too few for a pass. Of 6 processes that grew the metal, it grew it in 3, but all of those are just old cases with one more dose. In 6 that grew an oxide or a nitride, it grew no metal, but nothing else either. For 7 precursors, its temperatures of decomposition were a mean 219 K from the published ones (42% of the absolute temperature; +162 K with its sign), or 120 K (23%; +40 K) if their carbon can become graphite, against 85 K for guessing their median. Many of the published ones are only upper bounds, and one is disputed. On the old cases, which are no test of the changes, it grew the metal in 19 of the 24 that did (RPBE in 4, and rev-vdW-DF2 in 2 if every adsorbate crowds every other), and wrongly in 3 of the 11 that didn't. It was off by 78 K (16%; +58 K) in 18 lowest reported temperatures of growth, against 47 K for guessing, and by 267 K (50%; +255 K) in 8 of decomposition, or 126 K (24%; +37 K) with graphite, against 86 K. Temperatures outside 50 to 650 °C count as those ends, and without graphite 9 of the 15 precursors didn't decompose below 650 °C. Most of the processes that grew the metal burn the ligands of Ru, Rh or Ir, and none confirms the model's growth from a chloride, or of a silicide or an aluminide.", "Against the tabulated enthalpies of 26 whole reactions of 12 precursors (halides, carbonyls and RuO₄), for each molecule of precursor, the mean absolute error was 1.57 eV (47% of the mean size) in rev-vdW-DF2, 1.59 (47%) in r²SCAN+rVV10, 1.94 (57%) in optB88-vdW and 1.76 (52%) in RPBE. Every one was too far uphill in every method, so the methods' spread doesn't show this error. VASP repeated three of them in all but RPBE, and was a further 0.05 to 0.36 eV uphill (2% to 13% of the error). In rev-vdW-DF2, 93 differences between them of over 0.3 eV (5.1 on average) were 15% off, and 95% had the right sign. So rev-vdW-DF2 missed our pass mark (0.5 eV and 15%). For 3 that burn two precursors' ligands, the mean absolute error was 5.53 eV (8.9% of the mean size) in rev-vdW-DF2, 4.46 (7.1%) in r²SCAN+rVV10, 5.67 (9.1%) in optB88-vdW and 4.88 (7.8%) in RPBE. So rev-vdW-DF2 missed our pass mark (the same).", "Against 15 barriers of small molecules on Ru, Rh, Ir and NiAl, derived from measurements (three are those of functionals that match molecular beams, one of them RPBE), the mean absolute error was 0.41 eV (46% of the mean size) in rev-vdW-DF2, 0.50 (55%) in r²SCAN+rVV10, 0.35 (39%) in optB88-vdW and 0.16 (18%) in RPBE. On average rev-vdW-DF2 put the 7 from the gas 0.56 eV (77%) too low, the 5 splittings on the surface 0.29 eV (31%) too low and the 3 recombinations 0.28 eV (22%) too high. In rev-vdW-DF2, 29 differences between them of over 0.2 eV (0.87 on average) were 58% off, and 86% had the right sign. So rev-vdW-DF2 missed our pass mark (0.2 eV and 25%, with differences under 50% off and 85% right in sign). RPBE met it. Trends between faces are barely tested. No measured case had a halogen, a precursor or a large ligand, or was on Mo or a silicide.", "Against 9 binding energies of H, O and small molecules on Ru, Rh and Ir, derived from measurements, the mean absolute error was 0.33 eV (29% of the mean size) in rev-vdW-DF2, 0.49 (43%) in r²SCAN+rVV10, 0.33 (29%) in optB88-vdW and 0.29 (25%) in RPBE. In rev-vdW-DF2, all of them were too strong. RPBE's error is mostly that of NH₃ and two alkanes, which it binds too weakly or not at all. In rev-vdW-DF2, 7 differences between them of over 0.2 eV (0.61 on average) were 25% off, and 100% had the right sign. So rev-vdW-DF2 missed our pass mark (0.2 eV and 25%, with differences under 50% off and 85% right in sign). Trends between faces are barely tested. No measured case had a halogen, a precursor or a large ligand, or was on Mo or a compound."], "this_network": {"fragments": 79, "steps": {"with a saddle": 110, "with no saddle on their lowest proposed path": 3, "dropped, since a fragment of theirs falls apart by itself": 1}, "layers": 22}, "how_steps_are_given": "Each functional's list is the reaction energy and the barrier (electronic, in eV), and log10 of the rate constant per second at 200, 300 and 400 °C. All are for the bare face, and count from reactants that lie apart, so crowding changes them. A rate is the constant times each reactant's coverage, and a landing's is for one site at its dose's pressure. The bonds and the prefactor are rev-vdW-DF2's, and the prefactor goes with the electronic barrier at 300 °C. The lists of fastest steps rank only scissions, chosen transfers and desorption, and not additions or most other reverse steps, which may be faster.", "cycle": {"simulation": "rev-vdW-DF2's at 525 °C", "outcome": "self-limited growth, with solid C favoured", "its last cycle's balance for each Ni atom, to two figures, without traces but with side reactions, which an endless supply of gas can make huge": "NiCp(NO)(g) + 2 SiH3CH3(g) → NiSi2(s) + 0.92 CpH(g) + 0.46 HCHO(g) + 0.41 C2H2(g) + 0.34 CO(g) + 2.4 H2(g) + 0.16 NO(g) + 0.74 CH3(g) + 0.84 NH3(g)", "route": "One closed route along that cycle's net flows, for one unit of NiSi2. Others run beside it, so its net reaction needn't be the balance.", "net": {"reaction": "NiCp(NO)(g) + 2 SiH3CH3(g) → NiSi2(s) + CpH(g) + HCHO(g) + 3/2 H2(g) + CH3(g) + NH3(g)", "electronic energy, and free energy at 200, 300 and 400 °C with each gas at 1 bar, in eV": {"rev-vdW-DF2": [-0.32, -1.82, -2.13, -2.44], "r²SCAN+rVV10": [-0.62, -2.13, -2.44, -2.75], "optB88-vdW": [-0.08, -1.58, -1.89, -2.2], "RPBE": [0.04, -1.46, -1.77, -2.08]}, "agreement": "The functionals agree on the sign at 300 °C, where they differ by up to 0.67 eV, or 33% of its mean size.", "by_other_methods": {"about": "Enthalpy at 298 K, partly from measurement. The gases and the solid's free atoms are in each method, in Gaussians, with rev-vdW-DF2's vibrations. The atoms condense by their elements' measured enthalpies of sublimation (CRC Handbook, 2000), and a compound forms from its elements in rev-vdW-DF2. It has no spin–orbit coupling, whose lowering of a heavy atom would put deposition further downhill. No rate or simulation uses it. Against the tabulated enthalpies of 12 reductions of gaseous halides and oxides by H₂, the mean absolute error was 0.46 eV (20% of the mean size) in ωB97M-V, 0.55 (23%) in ωB97M(2) and 0.35 (15%) in CCSD(T). So ωB97M-V missed our pass mark (0.5 eV and 15%). On the 26 reactions by which the slabs' methods were checked, the mean absolute error was 0.72 eV (21% of the mean size) in ωB97M-V, 0.85 (25%) in ωB97M(2) and 0.32 (9.4%) in CCSD(T). On the 3 that burn ligands, the mean absolute error was 1.68 eV (2.7% of the mean size) in ωB97M-V, 1.68 (2.7%) in ωB97M(2) and 0.32 (2.1%) in CCSD(T) (on the 1 that gave a value). No scored case had Rh or Ir. The double hybrid ωB97M(2) can break down on Ni and Co complexes: it gives 4.0 eV for Ni(CO)4 → Ni + 4 CO, over twice CCSD(T)'s 1.9. No scored case had Co.", "enthalpy_at_25_°C_eV": {"CCSD(T)": -0.69, "ωB97M-V": -1.78, "ωB97M(2)": 0.05}}}, "doses": [{"dose": "NiCp(NO)", "sum": "NiCp(NO)(g) + 2 Si* → NiSi2(s) + 1/2 CpH(g) + 1/2 cyclo[CCHCHCHCH]* + N* + O*", "steps": [{"step": "NiCp(NO)(g) → NiCp(NO)*", "rev-vdW-DF2": [-1.54, 0.0, 3.8, 3.8, 3.7], "r²SCAN+rVV10": [-1.83, 0.0, 3.8, 3.8, 3.7], "optB88-vdW": [-1.71, 0.0, 3.8, 3.8, 3.7], "RPBE": [-0.19, 0.0, 1.1, 0.9, 0.8]}, {"step": "NiCp(NO)* → Ni(Cp)* + NO*", "rev-vdW-DF2": [-0.44, 0.45, 8.6, 9.4, 10.0], "r²SCAN+rVV10": [-0.25, 0.51, 8.0, 9.0, 9.6], "optB88-vdW": [-0.45, 0.55, 7.6, 8.6, 9.3], "RPBE": [-0.32, 0.41, 9.0, 9.8, 10.3], "bonds_at_the_saddle": "Ni–N 2.25 Å", "log10_prefactor": 13.4}, {"step": "Ni(Cp)* → Ni* + (Cp)*", "rev-vdW-DF2": [0.28, 0.51, 7.8, 8.8, 9.4], "r²SCAN+rVV10": [0.31, 0.62, 6.7, 7.8, 8.6], "optB88-vdW": [0.23, 0.49, 8.0, 8.9, 9.5], "RPBE": [0.17, 0.51, 7.9, 8.8, 9.4], "bonds_at_the_saddle": "Ni–C 2.39 Å", "log10_prefactor": 13.2}, {"step": "(Cp)* → cyclo[CCHCHCHCH]* + H*", "times": "1/2", "rev-vdW-DF2": [0.08, 1.33, -0.6, 1.6, 3.2], "r²SCAN+rVV10": [-0.07, 1.25, 0.2, 2.3, 3.7], "optB88-vdW": [0.13, 1.44, -1.8, 0.6, 2.3], "RPBE": [0.25, 1.5, -2.4, 0.1, 1.9], "bonds_at_the_saddle": "C–H 1.75 Å", "log10_prefactor": 13.3}, {"step": "(Cp)* + H* → CpH*", "times": "1/2", "rev-vdW-DF2": [-0.36, 0.89, 3.7, 5.2, 6.3], "r²SCAN+rVV10": [-0.34, 0.99, 2.6, 4.3, 5.6], "optB88-vdW": [-0.31, 0.96, 2.9, 4.6, 5.8], "RPBE": [-0.25, 0.92, 3.3, 4.9, 6.1], "bonds_at_the_saddle": "C–H 1.33 Å", "log10_prefactor": 13.0}, {"step": "CpH* → CpH(g)", "times": "1/2", "rev-vdW-DF2": [1.46, 1.46, 3.5, 6.1, 7.8], "r²SCAN+rVV10": [1.65, 1.65, 1.5, 4.4, 6.4], "optB88-vdW": [1.48, 1.48, 3.3, 5.9, 7.7], "RPBE": [0.45, 0.45, 13.0, 13.1, 13.1], "log10_prefactor": 18.9}, {"step": "NO* → N* + O*", "rev-vdW-DF2": [-1.26, 0.35, 10.1, 10.7, 11.1], "r²SCAN+rVV10": [-1.3, 0.4, 9.6, 10.3, 10.8], "optB88-vdW": [-1.36, 0.35, 10.0, 10.7, 11.1], "RPBE": [-1.35, 0.37, 9.8, 10.5, 11.0], "bonds_at_the_saddle": "N–O 1.80 Å", "log10_prefactor": 13.8}, {"step": "Ni* → Ni(s)", "reaction_energy_eV": {"rev-vdW-DF2": 0.28, "r²SCAN+rVV10": 0.28, "optB88-vdW": 0.23, "RPBE": 0.4}}, {"step": "1/2 Ni(s) + Si* → 1/2 NiSi2(s)", "times": "2", "reaction_energy_eV": {"rev-vdW-DF2": -0.59, "r²SCAN+rVV10": -0.73, "optB88-vdW": -0.47, "RPBE": -0.49}}]}, {"dose": "SiH3CH3", "sum": "1/2 cyclo[CCHCHCHCH]* + 2 SiH3CH3(g) + N* + O* → 1/2 CpH(g) + HCHO(g) + 3/2 H2(g) + CH3(g) + NH3(g) + 2 Si*", "steps": [{"step": "SiH3CH3(g) → SiH3CH3*", "times": "2", "rev-vdW-DF2": [-0.28, 0.0, 5.1, 5.0, 5.0], "r²SCAN+rVV10": [-0.28, 0.0, 5.1, 5.0, 5.0], "optB88-vdW": [-0.35, 0.0, 5.1, 5.0, 5.0], "RPBE": [0.14, 0.14, 1.3, 1.8, 2.2]}, {"step": "SiH3CH3* → SiH2CH3* + H*", "times": "2", "rev-vdW-DF2": [-0.75, 0.73, 4.8, 6.0, 6.9], "r²SCAN+rVV10": [-0.98, 0.67, 5.4, 6.5, 7.3], "optB88-vdW": [-0.73, 0.81, 3.9, 5.3, 6.3], "RPBE": [-0.61, 0.88, 3.2, 4.7, 5.8], "bonds_at_the_saddle": "Si–H 1.76 Å", "log10_prefactor": 12.5}, {"step": "SiH2CH3* → SiHCH3* + H*", "times": "2", "rev-vdW-DF2": [0.07, 0.76, 4.4, 5.8, 6.7], "r²SCAN+rVV10": [-0.02, 0.85, 3.5, 5.0, 6.1], "optB88-vdW": [0.15, 0.86, 3.4, 4.9, 6.0], "RPBE": [0.12, 0.85, 3.5, 5.0, 6.1], "bonds_at_the_saddle": "Si–H 1.58 Å", "log10_prefactor": 12.5}, {"step": "SiHCH3* → SiCH3* + H*", "times": "2", "rev-vdW-DF2": [-0.04, 0.41, 9.1, 9.8, 10.2], "r²SCAN+rVV10": [-0.09, 0.44, 8.8, 9.5, 10.0], "optB88-vdW": [-0.06, 0.43, 8.9, 9.6, 10.1], "RPBE": [-0.14, 0.37, 9.6, 10.2, 10.6], "bonds_at_the_saddle": "Si–H 2.05 Å", "log10_prefactor": 13.4}, {"step": "SiCH3* → CH3* + Si*", "times": "2", "rev-vdW-DF2": [-0.48, 0.99, 2.5, 4.3, 5.5], "r²SCAN+rVV10": [-0.48, 1.12, 1.2, 3.2, 4.6], "optB88-vdW": [-0.52, 1.01, 2.3, 4.1, 5.4], "RPBE": [-0.39, 1.1, 1.3, 3.3, 4.7], "bonds_at_the_saddle": "C–Si 2.22 Å", "log10_prefactor": 13.0}, {"step": "CH3* → CH2* + H*", "rev-vdW-DF2": [1.03, 1.88, -6.0, -2.8, -0.5], "r²SCAN+rVV10": [1.08, 2.01, -7.5, -4.0, -1.6], "optB88-vdW": [1.02, 1.93, -6.6, -3.3, -1.0], "RPBE": [1.15, 2.03, -7.7, -4.2, -1.7], "bonds_at_the_saddle": "C–H 1.75 Å", "log10_prefactor": 13.7}, {"step": "cyclo[CCHCHCHCH]* + H* → (Cp)*", "times": "1/2", "rev-vdW-DF2": [-0.08, 1.25, 0.3, 2.6, 4.2], "r²SCAN+rVV10": [0.07, 1.33, -0.5, 1.9, 3.6], "optB88-vdW": [-0.13, 1.31, -0.4, 2.0, 3.7], "RPBE": [-0.25, 1.25, 0.3, 2.5, 4.2], "bonds_at_the_saddle": "C–H 1.75 Å", "log10_prefactor": 13.6}, {"step": "(Cp)* + H* → CpH*", "times": "1/2", "values": "as above"}, {"step": "CpH* → CpH(g)", "times": "1/2", "values": "as above"}, {"step": "CH3* → CH3(g)", "rev-vdW-DF2": [2.7, 2.7, -11.1, -6.4, -3.1], "r²SCAN+rVV10": [2.71, 2.71, -11.1, -6.4, -3.1], "optB88-vdW": [2.69, 2.69, -10.9, -6.2, -2.9], "RPBE": [2.29, 2.29, -6.7, -2.7, 0.0], "log10_prefactor": 17.4}, {"step": "2 H* → H2*", "times": "3/2", "rev-vdW-DF2": [0.52, 1.32, 0.0, 2.3, 3.9], "r²SCAN+rVV10": [0.79, 1.58, -2.8, 0.0, 1.9], "optB88-vdW": [0.54, 1.36, -0.5, 1.9, 3.5], "RPBE": [0.45, 1.36, -0.5, 1.9, 3.5], "bonds_at_the_saddle": "H–H 1.08 Å", "log10_prefactor": 13.9}, {"step": "H2* → H2(g)", "times": "3/2", "rev-vdW-DF2": [0.05, 0.05, 11.3, 11.2, 11.1], "r²SCAN+rVV10": [0.04, 0.04, 11.4, 11.3, 11.2], "optB88-vdW": [0.06, 0.06, 11.1, 11.1, 11.0], "RPBE": [-0.02, 0.0, 12.0, 11.8, 11.6], "log10_prefactor": 11.6}, {"step": "CH2* + O* → HCHO*", "rev-vdW-DF2": [-0.13, 0.89, 3.3, 5.0, 6.1], "r²SCAN+rVV10": [-0.13, 0.92, 3.0, 4.7, 5.9], "optB88-vdW": [-0.09, 0.89, 3.3, 5.0, 6.1], "RPBE": [-0.09, 0.95, 2.7, 4.4, 5.7], "bonds_at_the_saddle": "C–O 2.17 Å", "log10_prefactor": 12.8}, {"step": "HCHO* → HCHO(g)", "rev-vdW-DF2": [1.47, 1.47, 2.5, 5.0, 6.7], "r²SCAN+rVV10": [1.62, 1.62, 0.9, 3.7, 5.6], "optB88-vdW": [1.53, 1.53, 1.8, 4.5, 6.3], "RPBE": [0.89, 0.89, 8.6, 10.0, 11.0], "log10_prefactor": 17.9}, {"step": "H* + O* → OH*", "times": "3", "rev-vdW-DF2": [-0.78, 0.72, 5.7, 6.9, 7.8], "r²SCAN+rVV10": [-0.86, 0.81, 4.8, 6.1, 7.1], "optB88-vdW": [-0.68, 0.81, 4.7, 6.1, 7.1], "RPBE": [-0.75, 0.88, 4.0, 5.5, 6.6], "bonds_at_the_saddle": "O–H 1.48 Å", "log10_prefactor": 13.3}, {"step": "OH* + N* → NH* + O*", "rev-vdW-DF2": [0.07, 0.07, 11.8, 12.0, 12.2], "r²SCAN+rVV10": [0.1, 0.1, 11.4, 11.7, 11.9], "optB88-vdW": [0.07, 0.07, 11.7, 12.0, 12.1], "RPBE": [0.09, 0.09, 11.6, 11.8, 12.0], "bonds_at_the_saddle": "N–H 1.28 Å, H–O 1.25 Å", "log10_prefactor": 12.6}, {"step": "NH* + OH* → NH2* + O*", "rev-vdW-DF2": [-0.09, 0.15, 11.4, 11.5, 11.6], "r²SCAN+rVV10": [-0.2, 0.05, 12.5, 12.4, 12.3], "optB88-vdW": [-0.12, 0.2, 10.9, 11.1, 11.2], "RPBE": [-0.26, 0.21, 10.8, 11.0, 11.1], "bonds_at_the_saddle": "N–H 1.29 Å, H–O 1.24 Å", "log10_prefactor": 12.8}, {"step": "NH2* + OH* → NH3* + O*", "note": "Its lowest proposed path had no saddle. Any further barrier is the height of a pose on that path over the lowest one.", "rev-vdW-DF2": [1.05, 1.05, 0.9, 3.0, 4.5], "r²SCAN+rVV10": [1.22, 1.22, -0.9, 1.5, 3.3], "optB88-vdW": [1.05, 1.05, 0.9, 3.1, 4.6], "RPBE": [1.02, 1.02, 1.2, 3.3, 4.8], "log10_prefactor": 12.3}, {"step": "NH3* → NH3(g)", "rev-vdW-DF2": [0.78, 0.78, 8.1, 9.3, 10.1], "r²SCAN+rVV10": [0.95, 0.95, 6.2, 7.7, 8.8], "optB88-vdW": [0.75, 0.75, 8.3, 9.5, 10.3], "RPBE": [0.38, 0.38, 12.3, 12.8, 13.1], "log10_prefactor": 16.1}]}]}, "competing_reactions": {"fastest_steps_of_each_reactant_and_ligand": {"NiCp(NO)*": [{"step": "NiCp(NO)* → Ni(NO)* + (Cp)*", "rev-vdW-DF2": [0.02, 0.23, 10.9, 11.3, 11.6], "r²SCAN+rVV10": [0.13, 0.38, 9.4, 10.1, 10.6], "optB88-vdW": [0.14, 0.29, 10.4, 10.9, 11.3], "RPBE": [-0.3, 0.17, 11.6, 11.9, 12.1], "bonds_at_the_saddle": "Ni–C 2.22 Å", "log10_prefactor": 13.4}, {"step": "NiCp(NO)* → Ni(Cp)* + NO*", "values": "as above"}, {"step": "NiCp(NO)* → NiCp(NO)(g)", "rev-vdW-DF2": [1.54, 1.54, 1.3, 4.1, 6.0], "r²SCAN+rVV10": [1.83, 1.83, -1.8, 1.5, 3.8], "optB88-vdW": [1.71, 1.71, -0.5, 2.6, 4.7], "RPBE": [0.19, 0.19, 13.0, 13.1, 13.1], "log10_prefactor": 17.7}], "SiH3CH3*": [{"step": "SiH3CH3* → SiH3CH3(g)", "rev-vdW-DF2": [0.28, 0.28, 12.3, 12.6, 12.8], "r²SCAN+rVV10": [0.28, 0.28, 12.3, 12.6, 12.8], "optB88-vdW": [0.35, 0.35, 11.6, 12.0, 12.3], "RPBE": [-0.14, 0.0, 13.0, 13.1, 13.1], "log10_prefactor": 15.1}, {"step": "SiH3CH3* → SiH2CH3* + H*", "values": "as above"}, {"step": "SiH3CH3* → SiH3* + CH3*", "rev-vdW-DF2": [-0.86, 1.59, -5.0, -2.1, 0.0], "r²SCAN+rVV10": [-1.09, 1.58, -4.8, -2.0, 0.0], "optB88-vdW": [-0.84, 1.68, -5.9, -2.8, -0.7], "RPBE": [-0.67, 1.82, -7.4, -4.1, -1.8], "bonds_at_the_saddle": "C–Si 2.27 Å", "log10_prefactor": 11.9}], "(Cp)*": [{"step": "(Cp)* → cyclo[CCHCHCHCH]* + H*", "values": "as above"}, {"step": "(Cp)* → CHCHCHCHCH*", "rev-vdW-DF2": [0.44, 1.66, -4.8, -1.9, 0.2], "r²SCAN+rVV10": [0.29, 1.63, -4.4, -1.5, 0.5], "optB88-vdW": [0.39, 1.69, -5.1, -2.1, 0.0], "RPBE": [0.52, 1.88, -7.1, -3.8, -1.4], "bonds_at_the_saddle": "C–C 2.45 Å", "log10_prefactor": 12.8}], "NO*": [{"step": "NO* → N* + O*", "values": "as above"}, {"step": "NO* → NO(g)", "rev-vdW-DF2": [1.63, 1.63, 0.4, 3.3, 5.4], "r²SCAN+rVV10": [1.42, 1.42, 2.7, 5.2, 7.0], "optB88-vdW": [1.77, 1.77, -1.0, 2.2, 4.4], "RPBE": [0.96, 0.96, 7.6, 9.3, 10.4], "log10_prefactor": 17.7}]}, "the_precursor_alone": {"about": "One dose and purge of the precursor on the clean face at 400 °C, in rev-vdW-DF2's simulation.", "gases_given_off_less_taken_up_per_nm2": {"NiCp(NO)(g)": -3.6, "CpH(g)": 1.2, "NH3(g)": 0.0075}, "left_on_each_nm2": {"O*": 3.6, "N*": 3.6, "cyclo[CH(Si)CHCHCHCH]*": 1.3, "cyclo[CCHCHCHCH]*": 1.2, "Si*": 0.092}, "one_of_its_routes": "NiSi2(s) + NiCp(NO)(g) → 2 NiSi(s) + 1/2 CpH(g) + 1/2 cyclo[CCHCHCHCH]* + N* + O*", "steps": [{"step": "NiCp(NO)(g) → NiCp(NO)*", "values": "as above"}, {"step": "NiCp(NO)* → Ni(Cp)* + NO*", "values": "as above"}, {"step": "Ni(Cp)* → Ni* + (Cp)*", "values": "as above"}, {"step": "(Cp)* → cyclo[CCHCHCHCH]* + H*", "times": "1/2", "values": "as above"}, {"step": "(Cp)* + H* → CpH*", "times": "1/2", "values": "as above"}, {"step": "CpH* → CpH(g)", "times": "1/2", "values": "as above"}, {"step": "NO* → N* + O*", "values": "as above"}, {"step": "Ni* → Ni(s)", "values": "as above"}, {"step": "NiSi2(s) → NiSi(s) + Si*", "times": "2", "reaction_energy_eV": {"rev-vdW-DF2": 0.1, "r²SCAN+rVV10": 0.3, "optB88-vdW": -0.01, "RPBE": 0.04}}, {"step": "1/2 Ni(s) + Si* → 1/2 NiSi2(s)", "times": "2", "values": "as above"}]}, "by_thermodynamics": {"about": "Each reactant's most favourable overall reaction by itself or with the film, whatever its rate, among the calculated solids and this network's gases, by rev-vdW-DF2's free energy at 300 °C.", "NiCp(NO)": {"reaction": "29/4 NiSi2(s) + NiCp(NO)(g) → 1/4 Si3N4(s) + 33/4 NiSi(s) + 1/2 SiO2(s) + 5 SiC(s) + 5/2 H2(g)", "electronic energy, and free energy at 200, 300 and 400 °C with each gas at 1 bar, in eV": {"rev-vdW-DF2": [-11.01, -11.57, -11.58, -11.6], "r²SCAN+rVV10": [-11.42, -11.98, -11.99, -12.01], "optB88-vdW": [-11.86, -12.43, -12.44, -12.45], "RPBE": [-8.03, -8.59, -8.6, -8.62]}, "agreement": "The functionals agree on the sign at 300 °C, where they differ by up to 3.84 eV, or 34% of its mean size."}, "SiH3CH3": {"reaction": "SiH3CH3(g) → SiC(s) + 3 H2(g)", "electronic energy, and free energy at 200, 300 and 400 °C with each gas at 1 bar, in eV": {"rev-vdW-DF2": [-0.01, -1.2, -1.38, -1.57], "r²SCAN+rVV10": [0.08, -1.11, -1.29, -1.48], "optB88-vdW": [0.03, -1.17, -1.35, -1.53], "RPBE": [0.6, -0.59, -0.77, -0.96]}, "agreement": "The functionals agree on the sign at 300 °C, where they differ by up to 0.61 eV, or 51% of its mean size."}}, "decomposition_in_the_gas": {"method": "Single points in Gaussian bases in our DFT code, on PBE0-D3(BJ) structures, for the single steps that a search with the learned potential OrbMol-v2 found likeliest. Saddles have transition-state theory's rates, and bonds that break without one a ceiling, from rejoining at every collision. The rates are for 10 Pa of the vapour in 100 Pa of N2, and are forward ones alone, so less is lost where the products rejoin. Surfaces, chains and routes of several steps aren't counted, and can be far faster. Against 5 measured rates of silanes' and aluminium alkyls' eliminations at high pressure, the rates were off by a mean factor of 18.1 in ωB97M-V, 19.8 in PBE0-D3(BJ) and 86.0 in r²SCAN-D4. As free-energy barriers, in ωB97M-V, 8 differences between them of over 0.2 eV (0.68 on average) were 29% off, and 100% had the right sign. So ωB97M-V missed our pass mark (tenfold, with differences under 50% off and 85% right in sign). No transition metal's rate was checked, nor the slowing at low pressure. These rates aren't in the simulation.", "NiCp(NO)": {"fastest_at_400_°C": "NiCp(NO) → NiCp + NO", "doubts": ["Some of these results are doubtful; see the notes after them."], "log10 of a ceiling on the calculated channels' forward rate per second at 200, 300 and 400 °C": {"ωB97M-V": [-5.5, -1.3, 1.3], "PBE0-D3(BJ)": [-10.2, -5.0, -1.4], "r²SCAN-D4": [-22.2, -14.8, -9.7], "ωB97M(2)": [-17.9, -11.3, -6.7], "CCSD(T)": [-17.3, -10.8, -6.3]}, "notes_on_the_results": {"doubts": ["ωB97M-V's energy of NiCp(NO) → NiCp + NO is 108 kJ/mol below CCSD(T)'s 351 (both electronic), so the main value is unsure."]}}, "SiH3CH3": {"fastest_at_400_°C": "SiH3CH3 → SiHCH3 + H2", "doubts": ["This molecule is one of the check's. At 915 °C and high pressure, ωB97M-V's rate for single molecules is 1.8 times too slow."], "log10 of the calculated channels' forward rate per second at 200, 300 and 400 °C": {"ωB97M-V": [-14.1, -9.2, -5.7], "PBE0-D3(BJ)": [-12.9, -8.2, -4.9], "r²SCAN-D4": [-12.6, -7.9, -4.7], "ωB97M(2)": [-15.1, -10.0, -6.4], "CCSD(T)": [-14.6, -9.5, -6.0]}}}}, "simulated_growth": {"about": "Simulated every 25 °C. Growth is the metal's atoms a nm² in the last cycle, and counts from 0.15. It's unlimited, as in chemical vapour deposition, if it's over 30 or if a dose of the precursor by itself still deposits over a quarter as much after 200 to 1,900 s of it, on the shared steps, which lack any traps or routes that this cycle's add. That deposit may then still be changing, by tenfold or more. What one reactant deposits otherwise is named at about that share, and etching is a net loss of the metal. Such rates assume an endless supply of gas. Self-limited growth needn't be saturated, since the cycle may clear the residues that stop a reactant by itself. A window is where growth is self-limited, the metal's share of the deposit is within 9 at.% of the film's, the precursor doesn't go on depositing with its residues, and no foreign solid is named. One is named only if it's favoured at the end of every dose (in unlimited growth, of the precursor's), among the elements and the incomplete set of compounds, nearly all binary, that were calculated. The face also has to hold over one atom a nm² of each of its foreign elements, even if only in whole ligands, so a solid may be favoured within a window too. Of several, the one that gains most for each of its atoms is named, though another may be more stable. All four functionals put every checked deposition from a halide, a carbonyl or RuO4 too far uphill, by about half of its enthalpy's mean size, so a lack of growth, or etching, may be false even where they agree.", "doubt": "Any metal from the precursor by itself grows at this compound face's rates, though it would soon cover the face, so such growth may be false. The precursor's carbon has no sink in the model's main runs, so any that stays shuts the face, and limits the growth by assumption. A lack of deposition by the precursor alone, or a window's upper end, is therefore no sign that it's stable. In the other limit, if its carbon can also become graphite with no barrier, which may be too easy, the precursor alone still stops up to 650 °C in rev-vdW-DF2. Other residues, or fragments that don't reach bare C, can still shut the face, so that is no sign of stability either. Near or below the simulated amounts of N* and O*, DFT's layers rebuild the face or react, so their saturation is unsure, and a real face may go on reacting.", "rev-vdW-DF2": {"°C": [100, 150, 200, 250, 300, 350, 400], "Ni in a cycle": [0, 0, 0.0086, 0, 0, 0, 0], "Si in a cycle": [0, 0, 0.009, 0, 0, 0, 0], "Ni from the precursor alone, with no sink for its carbon": [0, 0, 0, 0, 0, 0, 0], "Ni from the precursor alone, if its residues can form solids, and its carbon graphite, with no barrier": [0, 0, 0, 0, 0, 0, 0], "still_changing_in_the_last_cycle": "225 and 550 °C", "earlier_cycles_that_did_grow_where_the_last_doesn't,_if_ten_or_more": {"300 °C": 25, "325 °C": 11}, "C left in broken ligands by its first dose": [14, 14, 16, 18, 14, 13, 12], "at_400_°C_where_the_cycles_give_no_growth": {"left_on_each_nm2": {"Si*": 16, "O*": 11}, "most_limiting_step": "NiCp(NO)* → Ni(Cp)* + NO*, in the dose and purge of NiCp(NO). Its barrier on the bare face is 0.45 eV. Made ten times faster both ways, it raises the growth a few cycles later from 0.00014 to 0.00045, the most of 11 tried that pile up no residue. Over the last 20 of 200 more cycles the mean growth is 0.00044 with that haste, and 6.5e-05 without."}}, "r²SCAN+rVV10": {"outcomes": {"50 to 175 °C": "no growth of NiSi2, with solid Si3N4 favoured", "200 °C": "no growth of NiSi2, with solid SiO2 favoured", "225 °C": "self-limited growth, off the film's composition, with solid SiO2 favoured", "250 to 550 °C": "no growth of NiSi2, with solid SiO2 favoured", "575 to 600 °C": "no growth of NiSi2, with solid SiC favoured", "625 to 650 °C": "self-limited growth, with solid SiC favoured"}, "°C": [100, 150, 200, 250, 300, 350, 400], "Ni in a cycle": [0, 0, 0.058, 0.015, 0.021, 0.021, 0.0055], "Si in a cycle": [0, 0, 0.055, 0.081, 0.043, 0.042, 0.011], "Ni from the precursor alone, with no sink for its carbon": [0, 0, 0, 0, 0, 0, 0], "Ni from the precursor alone, if its residues can form solids, and its carbon graphite, with no barrier": [0, 0, 0, 0, 0, 0, 0], "still_changing_in_the_last_cycle": "175, 225 to 250, 350 and 550 °C", "earlier_cycles_that_did_grow_where_the_last_doesn't,_if_ten_or_more": {"250 °C": 55, "275 °C": 20, "300 °C": 16, "325 °C": 12, "350 °C": 12, "375 °C": 10}, "C left in broken ligands by its first dose": [13, 15, 18, 18, 18, 16, 14], "at_200_°C_where_the_cycles_give_no_growth": {"left_on_each_nm2": {"O*": 5.5, "CH3*": 3.3, "cyclo[CH(Si)CHCHCHCH]*": 1.5, "cyclo[CH(SiH)CHCHCHCH]*": 0.98}, "most_limiting_step": "NO* → NO(g), in the dose and purge of NiCp(NO). Its barrier on the bare face is 1.42 eV. Made ten times faster both ways, it raises the growth a few cycles later from 0.059 to 0.16, the most of 1 tried that pile up no residue. Over the last 20 of 200 more cycles the mean growth is 0.17 with that haste, and 0.056 without."}}, "optB88-vdW": {"outcomes": {"50 to 225 °C": "no growth of NiSi2, with solid Si3N4 favoured", "250 to 275 °C": "no growth of NiSi2, with solid C favoured", "300 to 475 °C": "no growth of NiSi2, with solid SiO2 favoured", "500 °C": "no growth of NiSi2, with solid C favoured", "525 °C": "self-limited growth, with solid C favoured", "550 to 625 °C": "self-limited growth, with solid SiO2 favoured"}, "°C": [100, 150, 200, 250, 300, 350, 400], "Ni in a cycle": [0, 0, 0, 0, 0, 0, 0], "Si in a cycle": [0, 0, 0, 0, 0, 0, 0], "Ni from the precursor alone, with no sink for its carbon": [0, 0, 0, 0, 0, 0, 0], "Ni from the precursor alone, if its residues can form solids, and its carbon graphite, with no barrier": [0, 0, 0, 0, 0, 0, 0], "still_changing_in_the_last_cycle": "225, 300 and 550 °C", "earlier_cycles_that_did_grow_where_the_last_doesn't,_if_ten_or_more": {"325 °C": 24, "350 °C": 17, "375 °C": 12}, "C left in broken ligands by its first dose": [14, 14, 14, 16, 18, 14, 13], "at_400_°C_where_the_cycles_give_no_growth": {"left_on_each_nm2": {"Si*": 16, "O*": 11}, "most_limiting_step": "The face is still slowly filling with O, of which the doses remove less than they bring."}}, "RPBE": {"outcomes": {"50 to 150 °C": "no growth of NiSi2", "175 to 375 °C": "no growth of NiSi2, with solid Si3N4 favoured", "400 to 575 °C": "no growth of NiSi2, with solid C favoured", "600 to 650 °C": "self-limited growth, off the film's composition, with solid C favoured"}, "°C": [100, 150, 200, 250, 300, 350, 400], "Ni in a cycle": [0, 0, 0, 0, 0, 0.012, 0.005], "Si in a cycle": [0, 0, 0, 0, 0, 0, 0], "Ni from the precursor alone, with no sink for its carbon": [0, 0, 0, 0, 0, 0.012, 0.005], "Ni from the precursor alone, if its residues can form solids, and its carbon graphite, with no barrier": [0, 0, 0, 0, 0, 0.011, 0], "still_changing_in_the_last_cycle": "325 to 350, 400, 500 and 550 to 575 °C", "C left in broken ligands by its first dose": [0, 0, 0.046, 0.91, 2.3, 3.5, 4.4], "at_400_°C_where_the_cycles_give_no_growth": {"left_on_each_nm2": {"O*": 1.7, "N*": 1.5, "cyclo[CCHCHCHCH]*": 1.2, "Si*": 1.2}, "most_limiting_step": "None was found within a few cycles, but making SiH3CH3* → SiH2CH3* + H* ten times faster both ways helps later. Over the last 20 of 200 more cycles the mean growth is 0.0059 with that haste, and 0.00093 without. No other step was followed so long."}}, "rev-vdW-DF2, if every adsorbate crowds every other": {"50 to 500 °C": "no growth of NiSi2, with solid Si3N4 favoured", "525 to 575 °C": "no growth of NiSi2, with solid C favoured", "600 °C": "no growth of NiSi2, with solid SiO2 favoured", "625 °C": "no growth of NiSi2", "650 °C": "self-limited growth; the precursor by itself deposits more if its residues can form Ni3C (which is unstable to its elements at 300 °C, and so stands for an impure film)"}}, "one_simulated_cycle": {"about": "Cycle 100 of rev-vdW-DF2's simulation at 525 °C, on each nm². Only the largest amounts are given.", "doses": [{"dose": "NiCp(NO)", "gases_given_off_less_taken_up": {"NiCp(NO)(g)": -0.17, "CpH(g)": 0.045, "CO(g)": 0.028, "NO(g)": 0.028}, "left_after_its_purge": {"Si*": 15, "O*": 10, "CHCHC*": 0.31, "N*": 0.14, "cyclo[CH(Si)CHCHCHCH]*": 0.066, "cyclo[CCHCHCHCH]*": 0.062}, "change_in_solids": {"NiSi2(s)": 0.16}}, {"dose": "SiH3CH3", "gases_given_off_less_taken_up": {"H2(g)": 0.41, "SiH3CH3(g)": -0.35, "NH3(g)": 0.14, "CH3(g)": 0.13, "CpH(g)": 0.11, "HCHO(g)": 0.079, "C2H2(g)": 0.067}, "left_after_its_purge": {"Si*": 16, "O*": 10, "CHCHC*": 0.3}, "change_in_solids": {}}]}, "simulated_window_up_to_400_°C": {"rev-vdW-DF2": "none", "r²SCAN+rVV10": "none", "optB88-vdW": "none", "RPBE": "none", "agreement": "No functional has one.", "rev-vdW-DF2, if every adsorbate crowds every other": "none", "self-limited growth, without the window's other conditions": {"rev-vdW-DF2": "none", "r²SCAN+rVV10": "225 °C", "optB88-vdW": "none", "RPBE": "none"}}}